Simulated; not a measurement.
{"formula": "CsAu", "space_group": "Pm-3m", "property": "electronic permittivity and Born charges", "method": {"name": "HSE06 perturbation theory, with the ions held, on the structure from r²SCAN", "program": "dft", "known_error": "In our tests of HSE06 on 19 crystals without moments, the electronic permittivity was typically 2% from the measured one, and at worst 35% too low."}, "notes": ["The indices and the reflectance, at normal incidence, hold well below the gap and above the vibrations, and the polarisability is by Clausius and Mossotti's relation.", "The structure's stability wasn't tested in HSE06.", "The values leave out spin–orbit coupling.", "The remaining notes are on the crystal's structure and ground state.", "A real form can lie above another if it is made at high pressure or temperature. DFT can also misrank two forms, as r²SCAN puts rutile above anatase, and hcp Co above bcc.", "In an intermetallic compound, boride, carbide or silicide of a transition metal, the gap in r²SCAN can be too wide as well as too narrow."], "caution": "Some of these results are doubtful; see the notes after them.", "structure": {"cell": {"a": 4.274}, "sites": [["Cs", "1a", 0, 0, 0], ["Au", "1b", 0.5, 0.5, 0.5]], "relaxed_in": "r²SCAN", "starting_structure": "a measured one from the Crystallography Open Database"}, "values": {"electronic_permittivity": 5.21, "refractive_index": 2.28, "principal_refractive_indices": [2.283, 2.283, 2.283], "birefringence": 0.0, "reflectance_below_the_gap": 0.153, "electronic_polarisability_Å3_per_formula_unit": 10.9, "electronic_permittivity_tensor": [[5.21, 0, 0], [0, 5.21, 0], [0, 0, 5.21]], "born_charges_e": [{"site": "Cs", "mean": 1.2}, {"site": "Au", "mean": -1.2}]}, "ground_state": {"method": "r²SCAN", "program": "dft", "energy_above_hull_meV_per_atom": 6, "magnetic_order": "none"}, "notes_on_the_results": {"notes": ["Where the gap without exact exchange is narrow or closed, as it is here, HSE06's electronic permittivity can be far off.", "The remaining notes are on the crystal's structure and ground state.", "The crystal lies 6 meV per atom above another structure of this formula, one from Alexandria in space group Cmcm."]}, "run_times": {"this_property": ["HSE06 single point (2 atoms, 54 k-points): 6 s on 16 vCPUs (Intel Xeon).", "HSE06 DFPT permittivity and Born charges with their ground state (2 atoms, 54 k-points, 768-point k-mesh for the field's response in a reduced basis, 1,600-point k-mesh for the sum of the electric susceptibility, 3×3×3 k-mesh for the exact exchange in that response): 3.8 min on 16 vCPUs (Intel Xeon).", "Together these used 63 vCPU-minutes."]}}